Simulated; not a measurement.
{"formula": "C8H5ClN2O6", "space_group": "P-1", "property": "effective masses", "method": {"name": "r²SCAN+rVV10 without spin–orbit coupling or phonons, as the bare bands' conductivity masses, averaged over each edge's carriers at 300 K", "program": "The DFT code and BoltzTraP2 26.3.1"}, "notes": ["A carrier's mass is the harmonic mean over directions.", "The distance to the next band is the least at one k-point, among the states within 0.1 eV of the edge.", "A density-of-states mass gives the effective density of states at 300 K, and can lie under the conductivity mass where a band isn't parabolic.", "Values are capped at 50 mₑ. A heavier mass is only rough, and the interpolation's noise can make it far too light.", "Coordinates of k are in the reciprocal axes of the conventional cell.", "The remaining notes are on the crystal's structure and ground state.", "In a crystal of molecules, the gap in r²SCAN+rVV10 was typically 35 to 45% narrower than by G₀W₀ in our tests."], "caution": "Some of these results are doubtful; see the notes after them.", "structure": {"cell": {"a": 4.744, "b": 9.321, "c": 11.228, "alpha": 73.33, "beta": 87.3, "gamma": 87.13}, "sites": [["C", "2i", -0.0023, 0.3063, 0.3784], ["C", "2i", 0.0592, 0.456, 0.3186], ["C", "2i", 0.0795, 0.476, 0.7911], ["C", "2i", 0.1911, 0.7692, 0.6702], ["C", "2i", 0.2707, 0.5476, 0.8404], ["C", "2i", 0.2748, 0.0002, 0.169], ["C", "2i", 0.3253, 0.6965, 0.7796], ["C", "2i", 0.4643, 0.2283, 0.1671], ["H", "2i", 0.0587, 0.0337, 0.1889], ["H", "2i", 0.2303, 0.8849, 0.6216], ["H", "2i", 0.3192, 0.8832, 0.2168], ["H", "2i", 0.3113, 0.0232, 0.0689], ["H", "2i", 0.3735, 0.4875, 0.9253], ["O", "2i", 0.0116, 0.881, 0.4372], ["O", "2i", 0.1929, 0.2235, 0.8406], ["O", "2i", 0.1897, 0.7038, 0.0755], ["O", "2i", 0.3038, 0.296, 0.0873], ["O", "2i", 0.3554, 0.2563, 0.5197], ["O", "2i", 0.4711, 0.081, 0.218], ["N", "2i", 0.023, 0.3184, 0.8576], ["N", "2i", 0.1237, 0.2216, 0.4959], ["Cl", "2i", 0.2749, 0.5613, 0.3746]], "relaxed_in": "r²SCAN+rVV10", "starting_structure": "a measured one from the Crystallography Open Database"}, "values": {"electron_mass_mₑ": 9.4, "electron_masses_by_direction_mₑ": {"at 5° from b": 4.2, "at 2° from a": 15, "normal to the ab plane": "over 50"}, "electron_density_of_states_mass_mₑ": 8.9, "effective_density_of_conduction_states_at_300_K_per_cm3": 6.7e+20, "conduction_bottom_at": "zone-boundary point k = (0.5, 0, 0)", "distance_to_the_next_conduction_band_eV": 0.06, "hole_mass_mₑ": 13, "hole_masses_by_direction_mₑ": {"at 19° from the normal to the bc plane": 6.6, "at 18° from c": 18, "at 8° from the normal to the ac plane": "over 50"}, "hole_density_of_states_mass_mₑ": 12, "effective_density_of_valence_states_at_300_K_per_cm3": 1e+21, "valence_top_at": "near k = (−0.4, 0.33, 0.33)", "distance_to_the_next_valence_band_eV": 0.0}, "ground_state": {"method": "r²SCAN+rVV10", "program": "dft", "energy_above_hull_meV_per_atom": 556, "magnetic_order": "none"}, "notes_on_the_results": {"notes": ["Electrons, whose edge lies at the zone-boundary point k = (0.5, 0, 0): 4.21 mₑ at 5° from b, 14.8 at 2° from a and 78 normal to the ab plane, with a harmonic mean of 9.44. Their density-of-states mass, with all bands and valleys, is 8.94 mₑ. At the edge's own wavevector, the next band lies 0.25 eV higher. Among the states within 0.1 eV of the edge, that vertical distance falls to about 0.06 eV.", "Holes, whose edge lies at a point near k = (−0.4, 0.33, 0.33): 6.57 mₑ at 19° from the normal to the bc plane, 17.6 at 18° from c and 57 at 8° from the normal to the ac plane, with a harmonic mean of 13.2. Their density-of-states mass, with all bands and valleys, is 11.6 mₑ. At the edge's own wavevector, the next band lies 0.08 eV lower. Among the states within 0.1 eV of the edge, that vertical distance falls to zero.", "HSE06 puts the valence top at zone-boundary point k = (0.5, 0.5, 0.5), so the holes' masses may differ from these."], "on_the_method": {"known_error": "We have no test on crystals of molecules or on bands as narrow as its electrons' and holes', whose masses depend strongly on the functional, and whose real carriers often hop as small polarons."}}, "run_times": {"this_property": ["r²SCAN+rVV10 single point with band energies, 6 runs (44 atoms, 24 k-points): from 4 s (bands at 1 k-point) to 37 s (bands at 320 k-points) on 16 vCPUs (AMD EPYC), summing to 2.0 min.", "BoltzTraP2, band interpolation and Boltzmann transport (44 atoms, 9 bands, 424 irreducible k-points): 5 s on 4 vCPUs (Intel Xeon).", "Together these used 32 vCPU-minutes."]}}